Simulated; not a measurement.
{"formula": "C10H16N2S2", "space_group": "C2/c", "property": "band gap", "method": {"name": "HSE06, without phonons or spin–orbit coupling, but for the values that name the coupling", "program": "dft", "known_error": "In our tests on crystals of molecules or rare-gas atoms, HSE06's gap was 2 to 4.6 eV narrower than our G₀W₀'s and 3.8 narrower than one measured band gap, though 0.3 above one edge of absorption."}, "notes": ["Coordinates of k are in the reciprocal axes of the conventional cell."], "values": {"band_gap_eV": 4.05, "gap_type": "indirect, but nearly direct", "valence_top_at": "Γ", "conduction_bottom_at": "zone-boundary point k = (1, 0, 0)", "least_direct_gap_eV": 4.06, "least_direct_gap_at": "Γ", "band_gap_with_spin_orbit_eV": 4.05}, "structure": {"cell": {"a": 20.591, "b": 5.539, "c": 10.918, "beta": 122.15}, "sites": [["C", "8f", 0.0394, 0.2338, 0.3207], ["C", "8f", 0.0549, 0.4548, 0.4182], ["C", "8f", 0.1036, 0.2328, 0.2918], ["C", "8f", 0.1326, 0.4465, 0.9547], ["C", "8f", 0.2215, 0.4678, 0.3703], ["H", "8f", 0.0105, 0.4076, 0.863], ["H", "8f", 0.0433, 0.0668, 0.3782], ["H", "8f", 0.0559, 0.4029, 0.5154], ["H", "8f", 0.1309, 0.2556, 0.9284], ["H", "8f", 0.1781, 0.471, 0.0684], ["H", "8f", 0.2156, 0.3583, 0.8179], ["H", "8f", 0.2331, 0.326, 0.3154], ["H", "8f", 0.2314, 0.0185, 0.5167], ["N", "8f", 0.1516, 0.4124, 0.365], ["S", "8f", 0.1123, 0.0319, 0.1872]], "relaxed_in": "r²SCAN+rVV10", "starting_structure": "a measured one from the Crystallography Open Database"}, "ground_state": {"method": "r²SCAN+rVV10", "program": "dft", "energy_above_hull_meV_per_atom": 121, "band_gap_eV": 3.16, "magnetic_order": "none"}, "notes_on_the_results": {"notes": ["Spin–orbit coupling doesn't change the gap in r²SCAN on this structure, and so is taken not to change HSE06's.", "The remaining notes are on the crystal's structure and ground state.", "Its volume ends 6% smaller than in the measured structure from which it began. The calculation leaves out thermal and zero-point expansion."]}, "run_times": {"this_property": ["HSE06 single point with band energies (60 atoms, 16 k-points, bands at 4 k-points): 29 s on 16 vCPUs (AMD EPYC).", "r²SCAN single point, 2 runs (60 atoms): 6 s (24 k-points) and 41 s (96 k-points) on 16 vCPUs.", "r²SCAN single point with band energies, 2 runs (60 atoms, 24 k-points): 6 s (bands at 18 k-points) and 14 s (bands at 58 k-points) on 16 vCPUs (AMD EPYC).", "r²SCAN+SOC single point with band energies (60 atoms, 24 k-points, with a search for the band edges over many further k-points): 18 s on 16 vCPUs (AMD EPYC).", "Together these used 30 vCPU-minutes.", "Of these, the runs added for a study of the band edges with spin–orbit coupling (methods run: r²SCAN, r²SCAN+SOC) used 23 vCPU-minutes.", "A calculation may also rest on runs that weren't added for it."]}}